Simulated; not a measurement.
{"formula": "Sc3Co2RuSn3", "space_group": "P-62m", "property": "magnetic ground state among collinear orders", "method": {"name": "r²SCAN", "program": "dft", "known_error": "On metals of V to Ni other than oxides and halides in our tests, it told rightly whether a magnet has a net moment or is an antiferromagnet in 82 of 96, made strong magnets' net moments 14% too large on average, and gave moments to 13 of 22 that have no magnetic order. Its competing phases and elements may have used any of our builds. Put on one zero, their energies agreed within 0.13 meV per atom in nine of ten, but about one magnetic run in fifty ended in another state."}, "notes": ["The moments are spins alone, and a site's is that within a sphere whose radius is about 0.4 of its atom's shortest bond.", "The values with spin–orbit coupling rest on a further run, with no atom moved and the spins started along c. All the others leave it out.", "r²SCAN puts the magnetic metals Cr, Fe and Co too low in energy beside many of their compounds, so one that has been made can seem unstable, most of all where that element is among its competing phases.", "Plain r²SCAN's moments in the antiferromagnetic metals that we tested were about right where the measured ones are large, but 1 to 2 μB too high where those are about 2 μB or less. Plain r²SCAN also gives moments, small or large, to many metals that have no magnetic order."], "caution": "Some of these results are doubtful; see the notes after them.", "structure": {"cell": {"a": 7.46, "c": 3.364}, "sites": [["Sc", "3f", 0.3867, 0, 0], ["Co", "2d", "1/3", "2/3", 0.5], ["Ru", "1a", 0, 0, 0], ["Sn", "3g", 0.7127, 0, 0.5]], "relaxed_in": "r²SCAN", "starting_structure": "a calculated one from the Alexandria database"}, "values": {"magnetic_order": "antiferromagnetic", "kind_of_order_is_decided_in_this_method": true, "net_moment_μB_per_formula_unit": 0.0, "site_moments_μB": {"Sc": [0.23, -0.23, 0.0], "Co": [1.27, -1.27]}, "with_spin_orbit": {"sizes_of_spin_moments_μB": {"Sc": {"from": 0.01, "to": 0.23}, "Co": 1.28}}, "without_it_on_the_same_k_points": {"sizes_of_spin_moments_μB": {"Sc": {"from": 0.01, "to": 0.23}, "Co": 1.28}}, "list_of_orders": [{"order": "the ground state's order (spins opposed in none of the Co–Co pairs at 3.41 Å and 2/3 at 4.29 Å)", "energy_meV_per_magnetic_atom": -11.8}, {"order": "spins opposed in none of the Co–Co pairs at 3.41 Å and all at 4.29 Å", "energy_meV_per_magnetic_atom": -7.3}, {"order": "spins opposed in none of the Co–Co pairs at 3.41 Å and 1/3 at 4.29 Å", "energy_meV_per_magnetic_atom": -6.0}, {"order": "parallel spins", "energy_meV_per_magnetic_atom": 0}, {"order": "spins opposed in all of the Co–Co pairs at 3.41 Å and all at 4.29 Å", "energy_meV_per_magnetic_atom": 55}]}, "ground_state": {"method": "r²SCAN", "program": "dft", "energy_above_hull_meV_per_atom": 63}, "notes_on_the_results": {"notes": ["By their coarse meshes of k-points, the list's energies can be several meV off.", "Spins are parallel out to 3.36 Å, and opposed in 2/3 of the Co–Co pairs at 4.31 Å and in 2/3 at 5.47 Å. The spins form alternating (110) layers, 3.7 Å apart.", "This is the lowest state found from 11 collinear starts. The list's distances and energies, per Co, are from rougher runs with fewer k-points, on the structure relaxed from parallel spins. With the two compared states relaxed and with the full k-points, this state lies 18.7 meV per Co below parallel spins. The list leaves out further states, from +56 up.", "In its magnetic order, a distortion shifts atoms by up to 0.02 Å, which is averaged out in the structure that is given."]}}